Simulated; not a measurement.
{"material": "amorphous Y₀.₇Sc₀.₃O₁.₀₉N₀.₂₇ on Ge", "family": "amorphous insulators on silicon, germanium and other cubic channels", "design": {"channel": "Ge", "host": "Y", "guest": "Sc", "share": 0.3, "nitrogen": 0.2}, "what": "one periodic stack of amorphous Y₀.₇Sc₀.₃O₁.₀₉N₀.₂₇ and Ge(001), with two interfaces", "formula": "Sc16Y37Ge88N17O70", "method": "A stack is periodic, with two abrupt interfaces on Ge(001), and has no native oxide, interlayer, hydrogen or fixed charge. The insulator has just enough extra anions to take the electrons of the faces' cut bonds. The insulator was melted and quenched between the faces by the learned potential PET-MAD, with every mass set to 25 u, under restraints that keep the channel whole, its back bonds free of anions, the anions apart and the film unpolarised. Then r²SCAN relaxed it for up to about eight steps at one k-point, with the channel's inner planes held, and lined up the two sides by the potentials at their atoms. The insulator's edges are medians over 6 cells of the glass alone, which PET-MAD quenched and r²SCAN relaxed. They are from PBE0 with 1/ε∞ of exact exchange, in one snapshot of PET-MAD's zero-point and 300 K vibrations. The channel's edges are HSE06's at r²SCAN's lattice, with the valence edge raised as spin–orbit coupling raises r²SCAN's. The code is our DFT code, but for the channel's lattice and spin–orbit shift and the glass's ε∞, which are VASP's.", "check_against_measurements": {"summary": "This method failed its check, against internal photoemission from one group on 12 channels and photoemission from seven groups on silicon. Between channels, a change in the insulator's conduction edge over the channel's valence edge was 0.68 eV off (root mean square), where 0.5 was allowed and predicting no change gives 0.70. A change of insulator was 0.69 eV off for electrons, against 0.64, and 0.87 for holes, against 0.92. Without silica, both were about twice as far off as predicting no change. Against internal photoemission, the conduction edges of insulators other than silica lay 0.5 eV too low on silicon, on average, and 0.5 eV too high on germanium. Barriers for holes were 0.7 eV too high on average, and Al₂O₃'s and HfO₂'s on silicon 0.9 to 2.3 eV too high. Nine of the alloy channels weren't compared, SiGe among them. The channel's gap, which the barrier for electrons subtracts, is unchecked, as are the density, the permittivity and the bonds.", "properties": {}}, "caveats": ["The potential feels no long-range field, and it sets where the ions near the interface end up, and so the interface's dipole. Melting eight pairs again in r²SCAN moved their mean barriers by up to 0.7 eV, and the standard errors leave that out.", "A stack has a gap if r²SCAN gives it over 0.3 eV at its one k-point. The others are averaged in, and the mean is unsound if they are the majority.", "By our own rule, a cell is partly crystallised if its cations' strongest Bragg peak is over half a perfect crystal's. Glassy ones have 0.15 to 0.4 of it, and some lie between.", "The hybrid's gaps of these glasses can miss those of real films by about 2 eV either way. Silica's is 9.9 eV against a measured 8.9 (Afanas'ev and Stesmans, 2000)."], "this_stack": {"electron_barrier_ev": 1.593, "hole_barrier_ev": 1.977, "r2scan_gap_at_one_k_point_ev": 0.55}, "mean_of_all_stacks": {"electron_barrier_ev": 1.986, "hole_barrier_ev": 1.583, "percent_with_a_gap": 50.0}, "partly_crystallised": false, "strongest_bragg_peak_of_the_cations": 0.341, "mean_atom_of_the_channel_faces": {"bonds_to_insulator_anions": 2.062, "bonds_to_insulator_cations": 0.0, "bonds_along_the_face": 0.0, "share_with_under_four_bonds": 0.0}, "largest_force_left_ev_angstrom": 0.152, "quench_ps": 14.7, "structure_from_learned_potential": {"lattice_angstrom": [[11.361, 0.0, 0.0], [0.0, 11.361, 0.0], [0.0, 0.0, 31.49]], "sites_fractional": [["Ge", 0.9933, 0.9521, 0.4618], ["Ge", 0.2791, 0.2561, 0.4419], ["Ge", 0.019, 0.5085, 0.4509], ["Ge", 0.2297, 0.7305, 0.4532], ["Ge", 0.4431, 0.9511, 0.4616], ["Ge", 0.8089, 0.2915, 0.4583], ["Ge", 0.4825, 0.4544, 0.4564], ["Ge", 0.7575, 0.7605, 0.4497], ["Ge", 0.1338, 0.3781, 0.4037], ["Ge", 0.379, 0.1007, 0.4037], ["Ge", 0.1204, 0.8613, 0.4055], ["Ge", 0.378, 0.6159, 0.4119], ["Ge", 0.6388, 0.3695, 0.4094], ["Ge", 0.8859, 0.1182, 0.4165], ["Ge", 0.6103, 0.8794, 0.4121], ["Ge", 0.8756, 0.6203, 0.4063], ["Ge", 0.0008, 0.2456, 0.364], ["Ge", 0.2424, 0.9932, 0.3602], ["Ge", 0.9946, 0.7449, 0.3601], ["Ge", 0.2556, 0.504, 0.3607], ["Ge", 0.5049, 0.2439, 0.3628], ["Ge", 0.748, 0.004, 0.3664], ["Ge", 0.4987, 0.7464, 0.3642], ["Ge", 0.7484, 0.4986, 0.3615], ["Ge", 0.125, 0.125, 0.3157], ["Ge", 0.375, 0.375, 0.3157], ["Ge", 0.125, 0.625, 0.3157], ["Ge", 0.375, 0.875, 0.3157], ["Ge", 0.625, 0.125, 0.3157], ["Ge", 0.875, 0.375, 0.3157], ["Ge", 0.625, 0.625, 0.3157], ["Ge", 0.875, 0.875, 0.3157], ["Ge", 0.0, 0.0, 0.2706], ["Ge", 0.25, 0.25, 0.2706], ["Ge", 0.0, 0.5, 0.2706], ["Ge", 0.25, 0.75, 0.2706], ["Ge", 0.5, 0.0, 0.2706], ["Ge", 0.75, 0.25, 0.2706], ["Ge", 0.5, 0.5, 0.2706], ["Ge", 0.75, 0.75, 0.2706], ["Ge", 0.125, 0.375, 0.2255], ["Ge", 0.375, 0.125, 0.2255], ["Ge", 0.125, 0.875, 0.2255], ["Ge", 0.375, 0.625, 0.2255], ["Ge", 0.625, 0.375, 0.2255], ["Ge", 0.875, 0.125, 0.2255], ["Ge", 0.625, 0.875, 0.2255], ["Ge", 0.875, 0.625, 0.2255], ["Ge", 0.0, 0.25, 0.1804], ["Ge", 0.25, 0.0, 0.1804], ["Ge", 0.0, 0.75, 0.1804], ["Ge", 0.25, 0.5, 0.1804], ["Ge", 0.5, 0.25, 0.1804], ["Ge", 0.75, 0.0, 0.1804], ["Ge", 0.5, 0.75, 0.1804], ["Ge", 0.75, 0.5, 0.1804], ["Ge", 0.125, 0.125, 0.1353], ["Ge", 0.375, 0.375, 0.1353], ["Ge", 0.125, 0.625, 0.1353], ["Ge", 0.375, 0.875, 0.1353], ["Ge", 0.625, 0.125, 0.1353], ["Ge", 0.875, 0.375, 0.1353], ["Ge", 0.625, 0.625, 0.1353], ["Ge", 0.875, 0.875, 0.1353], ["Ge", 0.0012, 0.9986, 0.0894], ["Ge", 0.2543, 0.2478, 0.089], ["Ge", 0.0034, 0.4996, 0.0875], ["Ge", 0.2459, 0.7562, 0.0903], ["Ge", 0.5074, 0.9959, 0.0911], ["Ge", 0.7456, 0.2577, 0.0914], ["Ge", 0.5006, 0.5015, 0.0894], ["Ge", 0.7542, 0.7493, 0.0871], ["Ge", 0.1467, 0.3858, 0.0413], ["Ge", 0.3845, 0.1171, 0.047], ["Ge", 0.1306, 0.8825, 0.0415], ["Ge", 0.3775, 0.6362, 0.0477], ["Ge", 0.6391, 0.3926, 0.0436], ["Ge", 0.8713, 0.1307, 0.0495], ["Ge", 0.6328, 0.8847, 0.0415], ["Ge", 0.8709, 0.6152, 0.0404], ["Ge", 0.9934, 0.2627, 0.008], ["Ge", 0.3002, 0.9692, 0.9968], ["Ge", 0.016, 0.7358, 0.9994], ["Ge", 0.2443, 0.5546, 0.9931], ["Ge", 0.5094, 0.2542, 0.0075], ["Ge", 0.731, 0.0475, 0.9967], ["Ge", 0.4899, 0.768, 0.0013], ["Ge", 0.7879, 0.4626, 0.9814], ["O", 0.649, 0.6183, 0.8908], ["Sc", 0.5893, 0.0312, 0.6789], ["O", 0.2372, 0.2038, 0.7345], ["Y", 0.0672, 0.9558, 0.5822], ["O", 0.3952, 0.3419, 0.6428], ["O", 0.9483, 0.0356, 0.6344], ["Sc", 0.8235, 0.0235, 0.7601], ["Y", 0.0416, 0.1191, 0.6877], ["O", 0.7166, 0.3673, 0.6088], ["O", 0.4117, 0.6997, 0.873], ["N", 0.9036, 0.3566, 0.9758], ["O", 0.6959, 0.0004, 0.6186], ["N", 0.9313, 0.3895, 0.4826], ["O", 0.6992, 0.6983, 0.4971], ["O", 0.2467, 0.2, 0.8832], ["O", 0.9418, 0.8173, 0.9569], ["Sc", 0.7016, 0.5491, 0.6325], ["O", 0.4857, 0.0819, 0.8732], ["N", 0.3807, 0.8511, 0.9697], ["Y", 0.2657, 0.2134, 0.8024], ["N", 0.5115, 0.3945, 0.8675], ["Sc", 0.8516, 0.7443, 0.8149], ["Y", 0.0938, 0.2832, 0.5283], ["O", 0.9216, 0.267, 0.6602], ["Y", 0.2662, 0.7391, 0.9173], ["N", 0.7317, 0.3999, 0.7973], ["O", 0.0165, 0.9925, 0.7429], ["O", 0.8445, 0.57, 0.9409], ["O", 0.9573, 0.5559, 0.5543], ["O", 0.734, 0.9379, 0.7119], ["O", 0.192, 0.4039, 0.8225], ["O", 0.1972, 0.0065, 0.6587], ["O", 0.9344, 0.3571, 0.8714], ["O", 0.6925, 0.3967, 0.9379], ["O", 0.717, 0.2167, 0.8746], ["Sc", 0.3304, 0.6325, 0.7284], ["O", 0.529, 0.5621, 0.6181], ["Sc", 0.3319, 0.7961, 0.553], ["Y", 0.3383, 0.5079, 0.6192], ["Y", 0.7608, 0.0184, 0.8624], ["N", 0.8696, 0.9295, 0.813], ["Y", 0.241, 0.259, 0.9527], ["Y", 0.1406, 0.5949, 0.5501], ["Y", 0.5564, 0.6213, 0.5453], ["N", 0.5217, 0.6773, 0.7206], ["Y", 0.3054, 0.8184, 0.804], ["N", 0.3861, 0.3351, 0.4739], ["O", 0.5035, 0.7986, 0.5626], ["Y", 0.434, 0.2952, 0.7168], ["Y", 0.1572, 0.3959, 0.7152], ["O", 0.3176, 0.9662, 0.5758], ["O", 0.1428, 0.5966, 0.7356], ["N", 0.4583, 0.0499, 0.5066], ["N", 0.4315, 0.3166, 0.9625], ["O", 0.5882, 0.6816, 0.9692], ["Y", 0.7814, 0.3194, 0.7042], ["O", 0.7301, 0.2623, 0.508], ["Y", 0.8247, 0.8706, 0.6463], ["Sc", 0.3124, 0.0376, 0.8829], ["Sc", 0.5769, 0.7441, 0.8531], ["Sc", 0.515, 0.7263, 0.6573], ["O", 0.6998, 0.7222, 0.6479], ["N", 0.9213, 0.61, 0.8512], ["O", 0.4605, 0.228, 0.7857], ["Sc", 0.4953, 0.0456, 0.8055], ["O", 0.1118, 0.8038, 0.8062], ["Y", 0.863, 0.2327, 0.9213], ["Y", 0.3191, 0.0151, 0.7181], ["Y", 0.3418, 0.5169, 0.8489], ["O", 0.8075, 0.0418, 0.9472], ["Y", 0.5251, 0.5107, 0.9319], ["Sc", 0.6089, 0.2875, 0.8202], ["Y", 0.0558, 0.9925, 0.8272], ["O", 0.4899, 0.9013, 0.6522], ["O", 0.3389, 0.5636, 0.9466], ["N", 0.256, 0.8286, 0.7302], ["Sc", 0.0671, 0.8238, 0.7433], ["O", 0.434, 0.1326, 0.6749], ["Y", 0.0877, 0.6008, 0.8064], ["O", 0.6968, 0.8466, 0.8823], ["Sc", 0.5598, 0.2889, 0.6285], ["Y", 0.6008, 0.8288, 0.7517], ["Y", 0.0267, 0.5471, 0.9121], ["Y", 0.8587, 0.7151, 0.54], ["Y", 0.8154, 0.4176, 0.5463], ["O", 0.1967, 0.1779, 0.4825], ["N", 0.4983, 0.1866, 0.5826], ["O", 0.1769, 0.6159, 0.8723], ["N", 0.2983, 0.0221, 0.8149], ["Y", 0.9654, 0.5943, 0.7033], ["O", 0.9085, 0.8438, 0.5841], ["O", 0.6747, 0.0878, 0.8022], ["O", 0.1653, 0.137, 0.5665], ["O", 0.0814, 0.4937, 0.6585], ["O", 0.1441, 0.3935, 0.9202], ["N", 0.1205, 0.6215, 0.4799], ["Y", 0.6531, 0.5406, 0.7478], ["O", 0.6174, 0.1516, 0.9788], ["O", 0.3428, 0.6128, 0.5576], ["Sc", 0.2641, 0.041, 0.5182], ["O", 0.8785, 0.843, 0.4784], ["O", 0.3241, 0.6253, 0.7936], ["Y", 0.915, 0.3097, 0.7957], ["O", 0.1728, 0.9112, 0.8909], ["O", 0.6808, 0.6947, 0.7989], ["O", 0.1651, 0.7751, 0.5849], ["N", 0.1277, 0.6502, 0.969], ["O", 0.6767, 0.19, 0.667], ["O", 0.0428, 0.1748, 0.962], ["O", 0.7864, 0.5191, 0.6925], ["O", 0.0687, 0.191, 0.8162], ["O", 0.5041, 0.8633, 0.8113], ["Y", 0.5503, 0.2324, 0.9117], ["O", 0.8703, 0.1871, 0.7444], ["Y", 0.7665, 0.4853, 0.865], ["Y", 0.8121, 0.1682, 0.6139], ["O", 0.156, 0.2596, 0.6562], ["O", 0.5965, 0.3852, 0.7115], ["Y", 0.3021, 0.1632, 0.6202], ["O", 0.0713, 0.9685, 0.5114], ["N", 0.3139, 0.8502, 0.4866], ["O", 0.5032, 0.9959, 0.7398], ["O", 0.9411, 0.2839, 0.5726], ["O", 0.3323, 0.6655, 0.6588], ["O", 0.9827, 0.4202, 0.7471], ["Y", 0.5292, 0.24, 0.5158], ["Sc", 0.107, 0.3071, 0.8671], ["Sc", 0.0464, 0.357, 0.6226], ["O", 0.3343, 0.4543, 0.7211], ["O", 0.954, 0.0692, 0.884], ["O", 0.9356, 0.6975, 0.7619], ["Y", 0.7533, 0.7388, 0.9353], ["O", 0.251, 0.0573, 0.9525], ["O", 0.5578, 0.4588, 0.5079], ["Y", 0.037, 0.988, 0.9378], ["Y", 0.1992, 0.8046, 0.6577], ["Y", 0.5234, 0.9837, 0.5801], ["O", 0.0134, 0.7795, 0.6792], ["O", 0.7338, 0.5881, 0.5713], ["O", 0.1726, 0.4112, 0.5749]]}, "structure_after_r2scan": {"lattice_angstrom": [[11.361, 0.0, 0.0], [0.0, 11.361, 0.0], [0.0, 0.0, 31.49]], "sites_fractional": [["Ge", 0.9853, 0.9492, 0.4591], ["Ge", 0.2753, 0.2579, 0.4419], ["Ge", 0.015, 0.5087, 0.4502], ["Ge", 0.2274, 0.7259, 0.4527], ["Ge", 0.4348, 0.9499, 0.4609], ["Ge", 0.8061, 0.2906, 0.4566], ["Ge", 0.4872, 0.4505, 0.4546], ["Ge", 0.7501, 0.7593, 0.4479], ["Ge", 0.1312, 0.3791, 0.4037], ["Ge", 0.3712, 0.1002, 0.4039], ["Ge", 0.1187, 0.8578, 0.4056], ["Ge", 0.3785, 0.6137, 0.4124], ["Ge", 0.6408, 0.3681, 0.4077], ["Ge", 0.8835, 0.1172, 0.4159], ["Ge", 0.6059, 0.8784, 0.411], ["Ge", 0.8723, 0.6205, 0.4062], ["Ge", 0.0002, 0.2451, 0.3634], ["Ge", 0.2397, 0.991, 0.3594], ["Ge", 0.9927, 0.7441, 0.3595], ["Ge", 0.2554, 0.5032, 0.3605], ["Ge", 0.503, 0.2411, 0.3628], ["Ge", 0.7462, 0.0034, 0.3655], ["Ge", 0.4964, 0.7443, 0.3633], ["Ge", 0.7482, 0.4985, 0.3601], ["Ge", 0.125, 0.125, 0.3157], ["Ge", 0.375, 0.375, 0.3157], ["Ge", 0.125, 0.625, 0.3157], ["Ge", 0.375, 0.875, 0.3157], ["Ge", 0.625, 0.125, 0.3157], ["Ge", 0.875, 0.375, 0.3157], ["Ge", 0.625, 0.625, 0.3157], ["Ge", 0.875, 0.875, 0.3157], ["Ge", 0.0, 0.0, 0.2706], ["Ge", 0.25, 0.25, 0.2706], ["Ge", 0.0, 0.5, 0.2706], ["Ge", 0.25, 0.75, 0.2706], ["Ge", 0.5, 0.0, 0.2706], ["Ge", 0.75, 0.25, 0.2706], ["Ge", 0.5, 0.5, 0.2706], ["Ge", 0.75, 0.75, 0.2706], ["Ge", 0.125, 0.375, 0.2255], ["Ge", 0.375, 0.125, 0.2255], ["Ge", 0.125, 0.875, 0.2255], ["Ge", 0.375, 0.625, 0.2255], ["Ge", 0.625, 0.375, 0.2255], ["Ge", 0.875, 0.125, 0.2255], ["Ge", 0.625, 0.875, 0.2255], ["Ge", 0.875, 0.625, 0.2255], ["Ge", 0.0, 0.25, 0.1804], ["Ge", 0.25, 0.0, 0.1804], ["Ge", 0.0, 0.75, 0.1804], ["Ge", 0.25, 0.5, 0.1804], ["Ge", 0.5, 0.25, 0.1804], ["Ge", 0.75, 0.0, 0.1804], ["Ge", 0.5, 0.75, 0.1804], ["Ge", 0.75, 0.5, 0.1804], ["Ge", 0.125, 0.125, 0.1353], ["Ge", 0.375, 0.375, 0.1353], ["Ge", 0.125, 0.625, 0.1353], ["Ge", 0.375, 0.875, 0.1353], ["Ge", 0.625, 0.125, 0.1353], ["Ge", 0.875, 0.375, 0.1353], ["Ge", 0.625, 0.625, 0.1353], ["Ge", 0.875, 0.875, 0.1353], ["Ge", 0.9984, 0.0012, 0.0889], ["Ge", 0.2511, 0.2501, 0.0887], ["Ge", 0.0002, 0.5024, 0.0873], ["Ge", 0.244, 0.7569, 0.0898], ["Ge", 0.5046, 0.9988, 0.091], ["Ge", 0.7435, 0.259, 0.0911], ["Ge", 0.4992, 0.5024, 0.0889], ["Ge", 0.7522, 0.7503, 0.0868], ["Ge", 0.1403, 0.3864, 0.0403], ["Ge", 0.3795, 0.1182, 0.0465], ["Ge", 0.1263, 0.8841, 0.0406], ["Ge", 0.3734, 0.6354, 0.0463], ["Ge", 0.6331, 0.3896, 0.042], ["Ge", 0.8684, 0.1336, 0.048], ["Ge", 0.628, 0.8857, 0.041], ["Ge", 0.867, 0.6164, 0.0392], ["Ge", 0.9854, 0.2689, 0.0058], ["Ge", 0.2926, 0.9729, 0.996], ["Ge", 0.0093, 0.7397, 0.9989], ["Ge", 0.2371, 0.557, 0.9911], ["Ge", 0.5027, 0.2526, 0.0063], ["Ge", 0.7254, 0.0502, 0.9956], ["Ge", 0.4822, 0.7717, 0.0008], ["Ge", 0.7796, 0.4652, 0.9809], ["O", 0.6321, 0.6209, 0.8893], ["Sc", 0.5709, 0.0371, 0.6787], ["O", 0.2276, 0.2242, 0.7355], ["Y", 0.0471, 0.9586, 0.5794], ["O", 0.3795, 0.3369, 0.6388], ["O", 0.934, 0.0398, 0.6334], ["Sc", 0.8063, 0.0271, 0.7595], ["Y", 0.0231, 0.1241, 0.6871], ["O", 0.7042, 0.3716, 0.6074], ["O", 0.39, 0.7151, 0.8696], ["N", 0.8997, 0.3651, 0.9728], ["O", 0.6846, 0.0038, 0.6171], ["N", 0.9253, 0.3892, 0.4813], ["O", 0.6852, 0.7011, 0.4948], ["O", 0.2332, 0.2021, 0.8815], ["O", 0.9347, 0.819, 0.9557], ["Sc", 0.6846, 0.5515, 0.632], ["O", 0.4716, 0.0861, 0.8706], ["N", 0.3722, 0.8536, 0.969], ["Y", 0.2574, 0.2259, 0.8032], ["N", 0.494, 0.3973, 0.8666], ["Sc", 0.836, 0.749, 0.8141], ["Y", 0.0781, 0.2828, 0.5276], ["O", 0.9042, 0.2715, 0.6593], ["Y", 0.2518, 0.7463, 0.9177], ["N", 0.7157, 0.4042, 0.7949], ["O", 0.013, 0.999, 0.7437], ["O", 0.8291, 0.574, 0.9401], ["O", 0.9385, 0.5616, 0.5507], ["O", 0.7188, 0.9424, 0.7109], ["O", 0.1758, 0.4103, 0.8232], ["O", 0.1845, 0.0161, 0.6609], ["O", 0.9194, 0.3617, 0.8707], ["O", 0.6846, 0.3964, 0.936], ["O", 0.7022, 0.2202, 0.8722], ["Sc", 0.3136, 0.6439, 0.7266], ["O", 0.5116, 0.5605, 0.6187], ["Sc", 0.3182, 0.7968, 0.5539], ["Y", 0.3193, 0.51, 0.6249], ["Y", 0.7487, 0.0217, 0.8607], ["N", 0.8586, 0.9334, 0.8118], ["Y", 0.2312, 0.2611, 0.9512], ["Y", 0.1244, 0.597, 0.5506], ["Y", 0.5353, 0.6168, 0.5461], ["N", 0.5066, 0.6827, 0.7186], ["Y", 0.2931, 0.8173, 0.8068], ["N", 0.3897, 0.3325, 0.4716], ["O", 0.4901, 0.7951, 0.5645], ["Y", 0.4139, 0.3041, 0.7132], ["Y", 0.1395, 0.4022, 0.7139], ["O", 0.3067, 0.9682, 0.576], ["O", 0.126, 0.599, 0.7356], ["N", 0.4502, 0.0472, 0.5062], ["N", 0.4228, 0.3163, 0.9618], ["O", 0.5766, 0.685, 0.9671], ["Y", 0.7657, 0.3242, 0.7037], ["O", 0.7245, 0.2595, 0.5053], ["Y", 0.8091, 0.8758, 0.6455], ["Sc", 0.2994, 0.0413, 0.8809], ["Sc", 0.5627, 0.7485, 0.8517], ["Sc", 0.5004, 0.7327, 0.6546], ["O", 0.6852, 0.7257, 0.646], ["N", 0.9052, 0.6166, 0.8512], ["O", 0.4489, 0.2344, 0.7829], ["Sc", 0.4827, 0.0496, 0.8035], ["O", 0.0991, 0.8071, 0.8054], ["Y", 0.8454, 0.2371, 0.9207], ["Y", 0.2983, 0.0233, 0.7224], ["Y", 0.3223, 0.5239, 0.8513], ["O", 0.7995, 0.0407, 0.9454], ["Y", 0.5164, 0.5095, 0.9324], ["Sc", 0.5913, 0.296, 0.819], ["Y", 0.0453, 0.0001, 0.8239], ["O", 0.4798, 0.9077, 0.6497], ["O", 0.3295, 0.566, 0.9435], ["N", 0.2412, 0.8311, 0.7296], ["Sc", 0.0543, 0.8274, 0.7427], ["O", 0.415, 0.1355, 0.6766], ["Y", 0.073, 0.6069, 0.8061], ["O", 0.6853, 0.8489, 0.8802], ["Sc", 0.5473, 0.2942, 0.6265], ["Y", 0.5855, 0.833, 0.7504], ["Y", 0.0126, 0.5479, 0.9124], ["Y", 0.8367, 0.7185, 0.5396], ["Y", 0.7984, 0.421, 0.5439], ["O", 0.195, 0.1844, 0.4839], ["N", 0.4958, 0.1853, 0.5813], ["O", 0.1601, 0.6238, 0.8723], ["N", 0.284, 0.0284, 0.8111], ["Y", 0.9512, 0.6008, 0.7019], ["O", 0.8896, 0.8495, 0.5824], ["O", 0.6631, 0.0847, 0.7994], ["O", 0.1515, 0.1361, 0.5659], ["O", 0.0658, 0.4989, 0.6563], ["O", 0.1355, 0.3969, 0.9185], ["N", 0.1177, 0.6189, 0.4797], ["Y", 0.6385, 0.5463, 0.7451], ["O", 0.613, 0.1536, 0.9766], ["O", 0.3248, 0.6135, 0.5602], ["Sc", 0.2544, 0.0426, 0.5181], ["O", 0.8705, 0.8428, 0.4765], ["O", 0.309, 0.6242, 0.7924], ["Y", 0.9, 0.3129, 0.7941], ["O", 0.1627, 0.9158, 0.8888], ["O", 0.6654, 0.6995, 0.7977], ["O", 0.1474, 0.7824, 0.5836], ["N", 0.1183, 0.6509, 0.9682], ["O", 0.6606, 0.1942, 0.666], ["O", 0.0334, 0.1782, 0.9603], ["O", 0.7722, 0.5239, 0.6914], ["O", 0.0567, 0.1984, 0.8142], ["O", 0.4896, 0.8684, 0.8103], ["Y", 0.5365, 0.2348, 0.9098], ["O", 0.8571, 0.1892, 0.7429], ["Y", 0.7537, 0.4903, 0.8641], ["Y", 0.7951, 0.1722, 0.6128], ["O", 0.1393, 0.2625, 0.6555], ["O", 0.5793, 0.393, 0.708], ["Y", 0.2867, 0.1605, 0.6207], ["O", 0.0593, 0.975, 0.5087], ["N", 0.308, 0.8463, 0.4867], ["O", 0.4862, 0.9983, 0.7387], ["O", 0.9241, 0.2855, 0.5714], ["O", 0.3184, 0.6814, 0.6568], ["O", 0.9634, 0.4224, 0.7447], ["Y", 0.5258, 0.2351, 0.5144], ["Sc", 0.09, 0.3072, 0.8666], ["Sc", 0.0292, 0.3586, 0.6216], ["O", 0.3156, 0.4688, 0.7069], ["O", 0.943, 0.0789, 0.882], ["O", 0.9199, 0.7014, 0.7611], ["Y", 0.7414, 0.7422, 0.9338], ["O", 0.2429, 0.0595, 0.951], ["O", 0.5592, 0.4582, 0.5067], ["Y", 0.0233, 0.993, 0.9356], ["Y", 0.1864, 0.8181, 0.6566], ["Y", 0.5141, 0.983, 0.5795], ["O", 0.0004, 0.7862, 0.6786], ["O", 0.7149, 0.5902, 0.5705], ["O", 0.1508, 0.4117, 0.5733]]}, "definitions": "The barrier for holes is the channel's valence edge less the insulator's, and that for electrons is the insulator's conduction edge less the channel's. By our own rule, the glass's valence edge passes over one filled level for every 20 anions, which in oxides usually puts it 0.2 to 0.7 eV under the highest, and with nitrogen can put it further. Its conduction edge passes over up to as many empty levels that are spread over fewer than ten atoms.", "run_times": ["r²SCAN and HSE06 on the channel's crystal in our DFT code (8 atoms): 44 s on 16 vCPUs (Intel Xeon).", "melt, quench and vibrations of the glass with PET-MAD, 6 runs (104 atoms): 2,181 to 2,234 s each on 4 vCPUs (AMD EPYC).", "r²SCAN relaxation of the glass in our DFT code, 6 runs (104 atoms): 133 to 477 s each on 16 vCPUs (AMD EPYC, Intel Xeon).", "levels of the glass in our DFT code, once with HSE06 and twice with dielectric-dependent PBE0, 6 runs (104 atoms): 210 to 479 s each on 16 vCPUs (AMD EPYC, Intel Xeon).", "melt and quench of the insulator on the channel with PET-MAD, 10 runs (228 atoms): 838 to 1,680 s each on 16 vCPUs (AMD EPYC).", "r²SCAN relaxation of the stack in our DFT code, 10 runs (228 atoms): 310 to 1,048 s each on 16 vCPUs (AMD EPYC, Intel Xeon)."]}